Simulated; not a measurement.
{"formula": "TlPuF4", "space_group": "P4/mmm", "property": "magnetic ground state among collinear orders", "method": {"name": "r²SCAN", "program": "dft", "known_error": "On compounds of Ce, Yb and the actinides in our tests, it told rightly whether a magnet has a net moment or is an antiferromagnet in 29 of 41, and gave moments to 30 of 43 that have no magnetic order."}, "notes": ["The moments are spins alone, and a site's is that within a sphere whose radius is about 0.4 of its atom's shortest bond.", "The values with spin–orbit coupling rest on a further run, with no atom moved and the spins started along c. All the others leave it out. A small change in an actinide's spin doesn't show that the coupling matters little.", "A partly filled 5f shell has several states in r²SCAN, and a calculation can end in one that is up to 0.1 eV per atom above the lowest, with another gap and another ranking of the magnetic orders.", "The moments on plutonium are the spins alone, without the orbital moment, which opposes the spin and is usually as large or larger. The real moments on plutonium, and their order, may be quite different, or they may vanish. With five 5f electrons plutonium's real moment is about 1 μB at most, and with six it is zero, so a larger spin here doesn't mean a larger real moment.", "r²SCAN puts the filled 5f levels of plutonium too high and the empty ones too low, so the real gap may be much wider than r²SCAN's, as it was by 1.5 to 2 eV in our tests of three dioxides.", "The ground state's two gaps alone don't show whether spin–orbit coupling has inverted the bands.", "With spin–orbit coupling a gap in r²SCAN is usually too narrow, unless the bands are inverted, so it needn't be nearer the real one than the gap without."], "caution": "Some of these results are doubtful; see the notes after them.", "values": {"magnetic_order": "antiferromagnetic", "kind_of_order_is_decided_in_this_method": true, "net_moment_μB_per_formula_unit": 0.0, "site_moments_μB": {"Pu": [4.49, -4.49]}, "with_spin_orbit": {"sizes_of_spin_moments_μB": {"Pu": 4.33}}, "without_it_on_the_same_k_points": {"sizes_of_spin_moments_μB": {"Pu": 4.49}}, "list_of_orders_from_another_structure_or_filling": [{"order": "the ground state's order (spins opposed in half of the Pu–Pu pairs at 4.00 Å and none at 6.64 Å)", "energy_meV_per_magnetic_atom": -139}, {"order": "spins opposed in all of the Pu–Pu pairs at 4.00 Å and none at 6.64 Å", "energy_meV_per_magnetic_atom": -114}, {"order": "spins opposed in all of the Pu–Pu pairs at 4.00 Å and all at 6.64 Å", "energy_meV_per_magnetic_atom": -114}, {"order": "spins opposed in half of the Pu–Pu pairs at 4.00 Å and all at 6.64 Å", "energy_meV_per_magnetic_atom": -112}, {"order": "parallel spins", "energy_meV_per_magnetic_atom": 0}]}, "structure": {"cell": {"a": 4.018, "c": 6.609}, "sites": [["Tl", "1a", 0, 0, 0], ["Pu", "1d", 0.5, 0.5, 0.5], ["F", "4i", 0, 0.5, 0.3012]], "relaxed_in": "r²SCAN", "starting_structure": "a calculated one, made by putting other elements into a structure from the Materials Project or the Crystallography Open Database and relaxing it with the learned potential PET-OMat"}, "ground_state": {"method": "r²SCAN", "program": "dft", "energy_above_hull_meV_per_atom": 35}, "notes_on_the_results": {"notes": ["By their coarse meshes of k-points, the list's energies can be several meV off.", "Spins are opposed in half of the Pu–Pu pairs at 4.02 Å and in all at 5.68 Å. The spins form alternating (100) layers, 4.0 Å apart.", "This is the lowest state found from ten collinear starts. The list's distances and energies, per Pu, are from rougher runs with fewer k-points, on the structure to which parallel spins first relaxed. With the two compared states relaxed and with the full k-points, this state lies 2.5 meV per Pu below parallel spins. The list leaves out further states, from −109 up. In the list, the state at 0 is a metal.", "Parallel spins gain 170 meV per Pu on leaving the crystal's symmetry, under which the electrons share a degenerate level's orbitals equally. That comes from filling some of those orbitals rather than others, together with the distortion, and mostly from the filling if the atoms hardly move. The comparison of the orders allows for it.", "Spin–orbit coupling, which the search of orders leaves out, splits an f shell's levels by itself, so the real crystal may gain nothing by distorting.", "In its magnetic order, a distortion strains the crystal by up to 0.9%, which is averaged out in the structure that is given.", "The list is from before parallel spins gained 170 meV per Pu, so its differences hold much of that gain, and aren't couplings of the spins.", "A run with spin–orbit coupling can settle in several states, so it was started both afresh and from the saved density of a run without the coupling. The start from the density gives the values with the coupling, since it ended 169 meV per Pu atom below the fresh start, which had no gap, or one under 0.05 eV. These starts can't rule out a still lower state. Each run that read the density was on the DFT code, and its time includes a repeat of the run that saved it."]}}